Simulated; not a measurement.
{"formula": "Sr3Pd7Si2", "space_group": "R-3m", "property": "optical response and colour of a metal", "method": {"name": "r²SCAN", "program": "dft", "known_error": "In our tests on 21 metals, its reflectance near 633 nm missed the measured one by 4 percentage points in the median, but by 19 to 28 in copper, TiN and AuAl₂, and in an earlier test by 38 in VN."}, "notes": ["The spectrum is that of independent particles, without local fields or spin–orbit coupling. The free electrons' damping isn't calculated, but taken as 0.1 eV. The transitions between bands are smeared by 0.1 eV, and their lifetimes, which would smooth peaks and dips, are left out.", "A reflectance is a flat surface's at normal incidence, and the colour is that of its mirror reflection in daylight. They and ε are means over polarisations. The film is free-standing and has that mean ε, and the sunlight is AM1.5G. The sphere is far smaller than the wavelength, and a value for a range is a mean over photon energy.", "The lowest plasmon is taken as the first energy at which ε₁ rises through zero with an ε₂ under 2, or under 5 if that zero is sharp. The strongest peak of energy loss can lie far higher. Over 8 eV ε₁ often grazes zero, so the plasmon can be many eV wide, and another zero could have counted. Its energy hasn't been tested against measurement."], "structure": {"cell": {"a": 5.74, "c": 24.381}, "sites": [["Sr", "3a", 0, 0, 0], ["Sr", "6c", 0, 0, 0.1424], ["Pd", "3b", 0, 0, 0.5], ["Pd", "18h", 0.1652, 0.8348, 0.4047], ["Si", "6c", 0, 0, 0.3318]], "relaxed_in": "r²SCAN", "starting_structure": "a guess, made by putting other elements into another crystal's structure, and relaxing or resizing it with learned potentials"}, "values": {"unscreened_plasma_energy_of_free_electrons_eV": 3.41, "least_unscreened_plasma_energy_over_polarisations_eV": 2.78, "polarisation_of_plasmon_and_onset": "along c", "lowest_plasmon_eV": 21.22, "interband_onset_eV": null, "reflectance_percent": {"450 nm": 46, "550 nm": 55, "633 nm": 57, "650 nm": 57}, "permittivity_at_633_nm": {"ε1": -3.3, "ε2": 15}, "interband_ε2": {"0.5 eV": 69, "0.75 eV": 43, "1 eV": 33, "1.25 eV": 20, "1.5 eV": 16, "2 eV": 15, "3 eV": 8.6, "5 eV": 4.8}, "plasmonic_quality_−ε1/ε2_at_633_nm": 0.22, "colour_CIELAB": {"L*": 79, "a*": 0, "b*": 9, "C*": 9}, "sunlight_absorbed_by_an_opaque_piece_percent": 41, "daylight_through_a_10_nm_film_percent": 33, "width_of_hyperbolic_range_eV": 0.0, "absorption_of_a_small_sphere_in_water_um2_per_um3": {"400 to 700 nm": 24, "700 to 1350 nm": 6.2}, "mean_interband_ε2_from_800_to_2500_nm": 33}, "ground_state": {"method": "r²SCAN", "program": "dft", "energy_above_hull_meV_per_atom": 5, "magnetic_order": "none"}, "notes_on_the_results": {"notes": ["The free electrons' plasma energy is 3.41 eV (2.8 across c and 4.4 along c). The plasmon is given for light polarised along c, where the crystal conducts best. That polarisation's ε₁ first rises through zero at 5.05 eV, but with an ε₂ of 4.3 that is too damped to count as a plasmon. With such a loss a zero counts only if its width is under a fifth of its energy, and this one's width is 4.65 eV. The lowest zero that is sharp, or has little loss, is the plasmon at 21.22 eV.", "For light polarised along c, the ε₂ of the transitions between bands is already over 1 at 0.3 eV, the lowest energy that is looked at, so no onset is given. A clear window, in which it stays under 1 just above the plasmon, is looked for only where the plasmon lies under 5 eV.", "At 633 nm, by axis, ε is 0.18 + 17i across c and −10 + 12i along c. Depending on the polarisation, it reflects 51% across c and 67% along c, a contrast of 16 points.", "The absorption of a small sphere of it in water has no strong, clear peak between 0.5 and 5 eV, but rises to 67 μm² per μm³ by 5 eV. The sphere's plasmon needs ε₁ near −3.5 and a small ε₂.", "From 6.50 eV to 7.92 eV, ε₁ is negative for one polarisation and positive for another, and that is the widest of several such stretches. But to count as hyperbolic it has to be larger in size than ε₂ in both, and no such range is 0.05 eV wide. Within that stretch it comes nearest at 7.75 eV, where ε is 0.28 + 2.5i across c and −0.28 + 2.6i along c."]}, "run_times": {"this_property": ["r²SCAN single point with independent-particle optics (12 atoms, 320 k-points, 201 bands, k·p interpolation between the k-points): 3.2 min on 4 vCPUs (AMD EPYC)."]}}